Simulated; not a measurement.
{"formula": "HoY2Ag3S6", "space_group": "C2/m", "property": "refractive index and optical absorption", "method": {"name": "r²SCAN+rVV10 by independent particles, moved to HSE06's gap, without excitons, local fields, phonons or spin–orbit coupling", "program": "our DFT code", "known_error": "We have no test with 4f electrons held in the core, and in our tests on 54 other crystals with direct gaps over 1.2 eV, it missed the refractive index measured below the gap by 3% on average."}, "notes": ["The 4f electrons of Ho are held in the core, so every transition from or to them is missing, and the real crystal can absorb light below these onsets.", "The onsets share the error of HSE06's gap. In our tests on 80 compounds of Cu or Ag, HSE06 missed the measured gap by 0.35 eV on average, and was usually too narrow.", "Coordinates of k are in the reciprocal axes of the conventional cell.", "The remaining notes are on the crystal's structure and ground state.", "Ho is calculated as trivalent, with its 4f electrons held in the core, so their moment and levels are left out. Its PAW file is pslibrary's, regenerated with an added f projector that was set by agreement with VASP.", "r²SCAN+rVV10 puts Cu's and Ag's filled d levels too high, so such a compound's gap is typically 0.6 to 1.1 eV too narrow, and can close."], "caution": "The crystal's structure or ground state is in some doubt; see the notes after the results.", "values": {"refractive_index_at_long_wavelengths": 2.56, "electronic_permittivity": 6.56, "refractive_index_at_589_nm": 2.72, "refractive_index_at_589_nm_by_polarisation": {"at 37° from c": 2.62, "along b": 2.76, "at 47° from a": 2.76}, "birefringence_at_long_wavelengths": 0.101, "birefringence_at_589_nm": 0.138, "abbe_number": 13, "onset_of_direct_absorption_at_1_per_μm_eV": 3.4, "onset_above_band_gap_eV": 0.42, "onset_of_direct_absorption_at_10_per_μm_eV": 3.57, "direct_absorption_at_589_nm_per_μm": 0, "efficiency_of_an_ideal_solar_cell_0.5_μm_thick_by_direct_absorption_percent": 1.7}, "structure": {"cell": {"a": 16.781, "b": 3.985, "c": 7.649, "beta": 99.74}, "sites": [["Ag", "2a", 0, 0, 0], ["Ag", "4i", 0.3332, 0, 0.667], ["Ho", "2c", 0, 0, 0.5], ["Y", "4i", 0.3335, 0, 0.1673], ["S", "4i", 0.1682, 0, 1.0791], ["S", "4i", 0.1643, 0, 0.5864], ["S", "4i", 0.5015, 0, 0.7439]], "relaxed_in": "r²SCAN+rVV10", "starting_structure": "a calculated one from the Alexandria database"}, "ground_state": {"method": "r²SCAN+rVV10", "program": "our DFT code", "energy_above_hull_meV_per_atom": 29, "magnetic_order_without_4f_moments": "none"}, "notes_on_the_results": {"notes": ["Every transition is moved up by 0.68 eV, which makes the least direct gap 3.09 eV, as in HSE06. The band gap in HSE06 is 2.98 eV, and without phonons nothing is absorbed between the two.", "The transition across r²SCAN+rVV10's least direct gap, at a point near k = (0.56, 0, 0.37), is forbidden or nearly so: its Kane energy 2|p|²/m is under 0.01 eV. The first transition at that point whose mean Kane energy is 1 eV or more lies 0.50 eV higher.", "Direct absorption that is under 1 per μm, but can still matter in a thick piece, begins at the least direct gap of 3.09 eV.", "Some polarisation reaches 1 per μm at 3.36 eV, and at 3.48 eV all of them do, a spread of 0.11 eV. The first polarisation lies at 47° from a and the last at 37° from c, 90° apart.", "Up to 10 eV, the mean ε₂, smoothed by 0.1 eV, has peaks of 11 at 6.2 eV and 11 at 7.0 eV.", "Sunlight (AM1.5G) offers 2.0 mA/cm² above the band gap of 2.98 eV, of which a film 500 nm thick on a mirror, with no reflection at its front, absorbs 0.7 by direct transitions. With only the radiative loss of a perfect absorber with that gap, a film's efficiency would be 1.7%.", "The remaining notes are on the crystal's structure and ground state.", "The crystal's relaxation moved far from the starting structure."]}, "run_times": {"this_property": ["Our DFT code, HSE06 single point with band energies (12 atoms, 36 k-points, bands at 7 k-points): 76 s on 16 vCPUs (AMD EPYC).", "Our DFT code, r²SCAN+rVV10 single point with independent-particle optics (12 atoms, 80 k-points, 127 bands, k·p interpolation between the k-points): 59 s on 4 vCPUs (AMD EPYC).", "Our DFT code, r²SCAN+rVV10 single point with independent-particle optics (12 atoms, 80 k-points, 1 k-point for the optics, 35 empty bands): 21 s on 4 vCPUs (AMD EPYC).", "Together these used 26 vCPU-minutes."]}}